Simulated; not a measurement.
{"formula": "AgInSe2", "space_group": "I-42d", "property": "the gap in a hybrid made for molecules, with unscreened exchange at long range", "method": {"name": "a long-range corrected hybrid, starting from the crystal as relaxed in r²SCAN+rVV10", "program": "dft", "settings": {"hybrid": "CAM-B3LYP"}, "run_in": "CAM-B3LYP", "as_run": ["The DFT code calculated the crystal as relaxed in r²SCAN+rVV10, with no atom moved, in CAM-B3LYP, which has 19% exact exchange at short range and 65% at long range, with parameters fitted to molecules."], "in_general": "CAM-B3LYP (Yanai et al., 2004) and LC-ωPBE (Vydrov and Scuseria, 2006) lack a crystal's screening. Spin–orbit coupling and zero-point motion are left out. Allowing for those, in our tests CAM-B3LYP's gaps were 1 to 3 eV too wide in semiconductors and main-group oxides, and LC-ωPBE's 4 to 5, reaching 5 and 7 with partly filled d shells. CAM-B3LYP was within about 1 eV in alkali halides and alkaline-earth fluorides. The DFT code gives the levels and the moments. Our own scripts find the band edges, taking levels between the k-mesh's points from a like hybrid of shorter range."}, "notes": ["The DFT code calculated the crystal as relaxed in r²SCAN+rVV10, with no atom moved, in CAM-B3LYP, which has 19% exact exchange at short range and 65% at long range, with parameters fitted to molecules."], "values": {"band_gap_by_CAM-B3LYP_in_eV": 3.29}, "structure": {"cell": {"a": 6.124, "c": 11.774}, "sites": [["Ag", "4a", 0, 0, 0], ["In", "4b", 0, 0, 0.5], ["Se", "8d", 0.2556, 0.25, 0.125]], "relaxed_in": "r²SCAN+rVV10", "starting_structure": "a measured one from the Crystallography Open Database"}, "notes_on_the_results": {"notes": ["Band gap (CAM-B3LYP): 3.29 eV, direct, at Γ. r²SCAN+rVV10's own gap is 0.36 eV, and direct."]}, "run_times": {"this_calculation": ["CAM-B3LYP single point (8 atoms, 75 k-points): 56 s on 16 vCPUs (Intel Xeon).", "The DFT code, double-range-separated hybrid single point with band energies (8 atoms, 75 k-points, bands at 1 k-point): 62 s on 16 vCPUs (Intel Xeon).", "Together these used 31 vCPU-minutes."]}}